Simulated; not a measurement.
{"material": "amorphous SiO₂/largely crystalline HfO₂ with an oxide layer of 75% Ba and 25% Gd", "family": "dipole layers between amorphous silica and largely crystalline hafnia", "design": {"dopant": "Gd", "codopant": "Ba", "share": 75}, "added_cations_1e14_per_cm2": {"Ba": 5.44, "Gd": 1.81}, "method": "Learned potentials made this structure. NEP89 quenched the two films, and PET-MAD relaxed them, and then, with every mass set to 25 u, melted the middle of the stack at 5000 K, held it at 3200 K for 4.5 ps, cooled it to 1400 K in 9 ps and then to 100 K, and relaxed it. r²SCAN in VASP at 420 eV (PAW, Γ point, dipole correction) then relaxed it for up to 12 steps, towards 0.12 eV/Å. Atoms tagged 0 stayed where the potentials put them, and those tagged 2 moved as one body. A threshold shift is the vacuum step of a blank, which is the same stack with a layer of HfO₂, less this stack's. The learned potential is poor for open 4f shells, so it melted Y in place of Gd, and only the DFT relaxation tells the two apart. There Gd is trivalent, with its 4f electrons held in the core, so their levels are left out of the gap. Our DFT code has no PAW file of Eu, Gd or Yb with 4f in the core, so VASP calculated these cells. The undoped ones are our DFT code's.", "check_against_measurements": "This method missed its check: for six elements, differences between mean shifts were 0.32 V off, where 0.25 was allowed and predicting no change gives 0.44. That supports a large change's direction, and not its size. The other quantities are unchecked. No measured shift was compared for Ba. Measured with Gd alone, in other stacks: about −0.35 V from a cap of unknown dose, though +0.11 V without the gate's silicon overlayer (Caraveo-Frescas et al., Applied Physics Letters, 2012).", "limits": "There is no silicon channel, gate metal or fixed charge, and the layer was put at the interface by hand. The potentials have no explicit long-range electrostatics. PET-MAD's energies favour large dipoles more than r²SCAN's do, so it probably exaggerates differences between layers. The slab's free faces can set its gap. The melt's height is fixed by an assumed volume for each oxide, which the added thickness mostly repeats.", "note": "This is one small glass. Its step scatters from glass to glass by 0.6 to 1.2 V, depending on the layer, so only the mean of many is a prediction. A state's shares are of its weight inside VASP's PAW spheres, and another division would give other shares.", "zero_of_the_shifts": "The blank only adds HfO₂ to HfO₂, which should shift nothing, yet its vacuum step lies 0.26 ± 0.05 V from that of the stack with no layer, for an unknown cause. So the zero of these shifts is unsure by about that much, and those from the blank were mostly more negative than the measured ones.", "threshold_shift_of_all_cells_V": {"mean": -1.005, "standard_error": 0.079, "cells": 126, "mean_from_the_stack_with_no_layer": -0.74}, "r2SCAN": {"vacuum_step_hafnia_less_silica_eV": -1.666, "slab_gap_eV": 3.148, "highest_filled_state_shares": {"Si": 0.0, "O": 0.97, "Hf": 0.01, "Ba": 0.02, "Gd": 0.0}, "lowest_empty_state_shares": {"Si": 0.0, "O": 0.14, "Hf": 0.86, "Ba": 0.0, "Gd": 0.0}, "threshold_shift_V": 0.186, "largest_force_left_eV_per_angstrom": 0.5, "dopants": {"Ba": {"effective_coordination_number": 5.35, "oxygen_bond_angstrom": 2.686, "share_of_its_oxygens_on_Si": 0.68, "share_of_its_oxygens_on_Hf": 0.32}, "Gd": {"effective_coordination_number": 4.9, "oxygen_bond_angstrom": 2.28, "share_of_its_oxygens_on_Si": 0.55, "share_of_its_oxygens_on_Hf": 0.45}}, "Si_O_Si_bridges": 42, "oxygens_on_one_Si": 12, "O_O_bonds": 0}, "structure_from_the_learned_potentials": {"cell_angstrom": [10.5, 10.5, 30.0], "elements": "Si O Si O O O O O O Si O O Si O O O Si O O O Si O O O Si O O O O O Si O Si Si Si Si Si Si O O O O O Si Si O O O Si O O Si O Si Si O O Si O Si O O O O Si O O O O O Si O O Hf O O O O O O O O Hf Hf O Hf O O Hf O O O O O O O O O Hf Hf Hf Hf Hf Hf Hf O Hf O O O O O Hf Hf Hf Hf O O O Hf O O O Hf O O O Hf O O O O O Hf Hf O O O O Hf O Hf O O O O O Ba O O Ba Gd O O Ba O Ba Gd O Ba Ba", "tags": "00101001100001000111111100000101000011100011011011010110011001000110111021122122111211212121211222121211122111121121221122221122221212211212122111111111111111111", "positions_angstrom": [[4.132, 8.754, 6.126], [2.688, 8.373, 5.425], [9.259, 7.304, 13.341], [7.721, 10.191, 6.488], [9.329, 6.669, 14.82], [3.812, 10.216, 6.734], [1.936, 1.716, 6.245], [4.453, 2.873, 10.474], [2.131, 8.636, 12.492], [5.612, 3.394, 6.838], [0.353, 2.418, 8.335], [10.269, 0.332, 6.841], [8.254, 7.881, 8.662], [9.474, 2.786, 10.508], [8.756, 3.938, 8.097], [3.432, 5.638, 8.545], [9.342, 2.672, 8.928], [2.497, 1.234, 11.064], [3.022, 5.987, 12.443], [6.958, 4.63, 14.382], [3.306, 7.592, 12.034], [6.622, 4.875, 10.632], [8.277, 2.85, 12.898], [1.23, 6.212, 9.995], [0.407, 1.832, 6.796], [3.043, 1.366, 8.514], [9.001, 9.326, 8.645], [4.945, 4.82, 6.415], [0.233, 7.231, 5.746], [10.423, 7.107, 12.18], [9.237, 6.753, 6.184], [3.33, 7.659, 10.332], [8.638, 3.799, 6.47], [2.546, 6.866, 9.17], [3.883, 5.871, 6.99], [1.753, 7.31, 6.272], [2.26, 4.705, 13.102], [7.337, 3.108, 14.253], [4.832, 0.243, 10.104], [9.83, 2.774, 5.969], [2.514, 5.866, 6.094], [5.71, 3.415, 8.442], [8.873, 0.531, 11.679], [2.659, 1.6, 12.648], [7.04, 8.724, 6.268], [5.9, 2.305, 14.086], [2.885, 3.19, 12.866], [8.46, 1.379, 8.45], [5.944, 3.398, 10.071], [6.973, 2.275, 10.675], [4.424, 7.41, 7.014], [0.272, 5.799, 11.229], [5.634, 8.903, 5.464], [7.815, 5.952, 11.017], [8.397, 2.057, 11.5], [9.16, 6.843, 7.807], [8.917, 5.226, 5.757], [3.776, 1.393, 9.993], [7.75, 7.337, 10.092], [3.354, 1.25, 6.946], [6.888, 8.104, 7.79], [0.838, 4.667, 12.24], [7.098, 3.296, 6.173], [4.581, 2.198, 6.434], [8.854, 0.055, 7.6], [4.403, 1.004, 15.81], [6.187, 10.16, 14.263], [1.863, 7.658, 7.891], [9.288, 5.356, 10.71], [4.746, 7.9, 12.648], [5.158, 0.884, 14.394], [8.114, 7.74, 5.522], [9.121, 1.559, 24.521], [6.589, 1.621, 19.273], [7.926, 5.056, 20.982], [6.312, 1.556, 24.571], [9.122, 5.061, 24.519], [8.324, 8.555, 20.581], [1.382, 3.307, 22.76], [3.877, 8.557, 24.522], [2.935, 10.271, 18.735], [8.344, 6.208, 18.678], [1.758, 8.542, 18.911], [10.416, 10.306, 24.148], [7.838, 3.302, 18.894], [3.99, 3.31, 20.384], [3.872, 1.564, 24.517], [5.201, 5.009, 20.339], [7.749, 1.558, 23.048], [5.264, 1.569, 20.759], [3.913, 6.806, 22.562], [0.515, 10.012, 19.59], [9.128, 8.559, 24.522], [10.456, 4.84, 20.379], [1.313, 0.976, 13.367], [3.869, 5.061, 24.523], [6.311, 5.057, 24.573], [3.907, 3.314, 22.562], [6.517, 5.051, 18.692], [5.166, 6.808, 24.148], [6.896, 8.726, 18.946], [2.5, 5.059, 23.046], [9.084, 3.376, 20.459], [9.205, 6.583, 20.426], [4.311, 6.888, 20.432], [6.632, 3.308, 22.759], [10.419, 6.808, 24.144], [0.5, 5.234, 17.472], [2.446, 3.368, 18.924], [7.95, 1.602, 20.95], [10.371, 1.882, 20.009], [9.158, 3.306, 22.565], [1.528, 5.254, 19.158], [1.568, 1.373, 18.964], [7.749, 5.058, 23.048], [4.194, 10.274, 20.436], [9.161, 10.306, 22.564], [1.062, 5.058, 24.57], [5.637, 10.342, 18.812], [9.315, 0.036, 20.396], [1.062, 1.557, 24.575], [6.318, 8.559, 24.574], [6.635, 10.307, 22.756], [5.161, 3.308, 24.146], [8.133, 0.154, 18.836], [5.826, 5.21, 16.949], [6.637, 6.809, 22.762], [5.169, 10.306, 24.146], [1.385, 10.308, 22.76], [3.912, 10.304, 22.565], [0.361, 7.176, 19.491], [9.162, 6.809, 22.562], [5.251, 3.056, 18.685], [2.504, 8.559, 23.048], [2.498, 1.558, 23.049], [2.735, 1.513, 20.833], [2.935, 6.78, 18.869], [1.388, 6.81, 22.754], [0.94, 8.453, 17.095], [10.412, 3.306, 24.148], [1.168, 1.489, 17.073], [7.753, 8.558, 23.049], [1.068, 8.556, 24.571], [2.803, 8.57, 20.851], [5.8, 7.033, 18.957], [8.192, 2.428, 15.45], [2.13, 4.777, 14.69], [6.33, 9.599, 11.556], [2.75, 5.062, 20.929], [7.885, 6.68, 12.525], [6.121, 6.804, 14.781], [9.742, 7.028, 17.006], [5.38, 8.657, 20.74], [7.822, 8.403, 17.216], [0.059, 3.494, 15.603], [9.316, 8.927, 13.497], [4.118, 3.547, 16.205], [0.339, 9.874, 12.172], [3.949, 0.781, 13.254], [8.323, 10.406, 15.613], [2.318, 10.124, 15.542]]}, "structure_after_r2SCAN": {"cell_angstrom": [10.5, 10.5, 30.0], "elements": "Si O Si O O O O O O Si O O Si O O O Si O O O Si O O O Si O O O O O Si O Si Si Si Si Si Si O O O O O Si Si O O O Si O O Si O Si Si O O Si O Si O O O O Si O O O O O Si O O Hf O O O O O O O O Hf Hf O Hf O O Hf O O O O O O O O O Hf Hf Hf Hf Hf Hf Hf O Hf O O O O O Hf Hf Hf Hf O O O Hf O O O Hf O O O Hf O O O O O Hf Hf O O O O Hf O Hf O O O O O Ba O O Ba Gd O O Ba O Ba Gd O Ba Ba", "tags": "00101001100001000111111100000101000011100011011011010110011001000110111021122122111211212121211222121211122111121121221122221122221212211212122111111111111111111", "positions_angstrom": [[4.132, 8.754, 6.126], [2.688, 8.373, 5.425], [9.14, 7.308, 13.113], [7.721, 10.191, 6.488], [9.371, 6.509, 14.462], [3.812, 10.216, 6.734], [1.936, 1.716, 6.245], [4.373, 2.886, 10.462], [2.027, 8.636, 12.495], [5.612, 3.394, 6.838], [0.353, 2.418, 8.335], [10.269, 0.332, 6.841], [8.254, 7.881, 8.662], [9.408, 2.776, 10.519], [8.756, 3.938, 8.097], [3.432, 5.638, 8.545], [9.342, 2.672, 8.928], [2.373, 1.293, 11.008], [2.946, 6.004, 12.313], [7.23, 4.636, 14.385], [3.216, 7.632, 12.012], [6.506, 4.867, 10.605], [8.132, 2.688, 12.909], [1.198, 6.183, 9.899], [0.407, 1.832, 6.796], [3.043, 1.366, 8.514], [9.001, 9.326, 8.645], [4.945, 4.82, 6.415], [0.233, 7.231, 5.746], [10.25, 7.231, 11.87], [9.237, 6.753, 6.184], [3.272, 7.708, 10.323], [8.638, 3.799, 6.47], [2.546, 6.866, 9.17], [3.883, 5.871, 6.99], [1.753, 7.31, 6.272], [2.094, 4.81, 12.999], [7.127, 3.079, 14.229], [4.728, 0.233, 10.186], [9.83, 2.774, 5.969], [2.514, 5.866, 6.094], [5.71, 3.415, 8.442], [8.77, 0.478, 11.528], [2.452, 1.648, 12.592], [7.04, 8.724, 6.268], [5.59, 2.556, 13.971], [2.63, 3.244, 12.862], [8.46, 1.379, 8.45], [5.866, 3.386, 10.058], [6.893, 2.269, 10.642], [4.424, 7.41, 7.014], [0.148, 5.842, 11.059], [5.634, 8.903, 5.464], [7.709, 5.928, 10.919], [8.296, 2.007, 11.455], [9.16, 6.843, 7.807], [8.917, 5.226, 5.757], [3.704, 1.401, 10.012], [7.674, 7.333, 10.046], [3.354, 1.25, 6.946], [6.888, 8.104, 7.79], [0.665, 4.772, 12.158], [7.098, 3.296, 6.173], [4.581, 2.198, 6.434], [8.854, 0.055, 7.6], [4.366, 0.966, 15.747], [6.203, 10.45, 13.983], [1.863, 7.658, 7.891], [9.175, 5.338, 10.57], [4.636, 7.935, 12.668], [5.05, 1.016, 14.286], [8.114, 7.74, 5.522], [8.503, 1.433, 23.964], [5.954, 1.47, 18.689], [7.298, 4.922, 20.445], [5.694, 1.43, 24.015], [8.504, 4.935, 23.962], [7.712, 8.424, 20.021], [0.764, 3.182, 22.203], [3.259, 8.431, 23.966], [2.336, 10.145, 18.237], [7.715, 6.056, 18.17], [1.142, 8.437, 18.451], [9.798, 10.18, 23.591], [7.19, 3.167, 18.396], [3.38, 3.176, 19.872], [3.254, 1.438, 23.96], [4.573, 4.894, 19.84], [7.131, 1.432, 22.492], [4.647, 1.424, 20.198], [3.295, 6.681, 22.006], [-0.1, 9.898, 19.109], [8.51, 8.434, 23.965], [9.818, 4.709, 19.84], [1.096, 0.985, 13.241], [3.251, 4.935, 23.966], [5.693, 4.931, 24.016], [3.289, 3.189, 22.006], [5.9, 4.89, 18.216], [4.548, 6.682, 23.591], [6.288, 8.564, 18.401], [1.883, 4.933, 22.49], [8.452, 3.237, 19.916], [8.581, 6.433, 19.888], [3.698, 6.757, 19.898], [6.014, 3.182, 22.202], [9.801, 6.682, 23.587], [-0.061, 5.06, 17.009], [1.846, 3.246, 18.442], [7.313, 1.463, 20.394], [9.71, 1.759, 19.413], [8.54, 3.181, 22.008], [0.926, 5.128, 18.679], [0.954, 1.25, 18.463], [7.131, 4.932, 22.491], [3.601, 10.135, 19.912], [8.543, 10.18, 22.007], [0.444, 4.933, 24.013], [5.028, 10.163, 18.326], [8.673, -0.08, 19.846], [0.444, 1.431, 24.019], [5.7, 8.434, 24.017], [6.017, 10.181, 22.199], [4.543, 3.182, 23.589], [7.519, 0.009, 18.276], [5.226, 4.998, 16.466], [6.019, 6.683, 22.205], [4.551, 10.18, 23.59], [0.767, 10.182, 22.203], [3.294, 10.179, 22.008], [-0.269, 7.049, 18.942], [8.544, 6.684, 22.005], [4.636, 2.958, 18.227], [1.886, 8.433, 22.491], [1.88, 1.433, 22.492], [2.118, 1.393, 20.311], [2.309, 6.671, 18.37], [0.77, 6.684, 22.197], [0.391, 8.451, 16.632], [9.794, 3.181, 23.592], [0.699, 1.367, 16.576], [7.136, 8.432, 22.492], [0.45, 8.431, 24.014], [2.181, 8.451, 20.341], [5.182, 6.89, 18.421], [7.814, 2.287, 15.455], [1.88, 5.002, 14.555], [6.301, 9.564, 11.53], [2.135, 4.94, 20.412], [7.744, 6.658, 12.408], [5.878, 6.672, 14.638], [9.267, 6.909, 16.592], [4.754, 8.503, 20.223], [7.208, 8.228, 16.686], [-0.42, 3.655, 14.857], [9.159, 8.907, 13.363], [3.377, 3.392, 15.941], [0.192, 9.848, 12.012], [3.726, 0.876, 13.263], [8.359, 10.407, 15.554], [2.233, 9.998, 15.299]]}, "run_times": ["melt and quench of 2 cells with the learned potential PET-MAD, 64 runs (161 atoms): 1,948 to 7,378 s each on 4 vCPUs (AMD EPYC, Intel Xeon).", "r²SCAN relaxation in VASP, 126 runs (161 atoms): 1,208 to 7,001 s each on 16 vCPUs (AMD EPYC, Intel Xeon).", "HSE06 single point in VASP, 4 runs (161 atoms): 1,937 to 2,268 s each on 16 vCPUs (AMD EPYC)."]}